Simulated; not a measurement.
{"formula": "TiW3", "space_group": "Fm-3m", "property": "phonon-limited electrical resistivity", "method": {"name": "Harmonic phonons and their coupling to the electrons by linear response in PBEsol, with spin–orbit coupling, and then the Boltzmann equation, whose result our own script scales to the converged plasma energy", "program": "dft", "known_error": "In our tests on 16 heavy metals it gave 0.6 to 1.3 times the measured resistivities, and typically 0.85 times."}, "notes": ["The resistivity is the ordered model's. Scattering by disorder is left out, and can far outweigh the phonons', so the disordered alloy's may be many times higher.", "The mesh of phonons stands for a supercell 13 Å wide. The electrons' smearing of 0.4 eV, with which the phonons were calculated, can hide a weak charge-density wave.", "The wire is a square one along an edge of the cubic cell, whose walls scatter every electron diffusely. Wires in other directions may differ: in our two tests on cubic metals, they gave up to 7% more in NiAl, and about twice as much in ReO₃.", "In our tests on 19 superconductors, which were without spin–orbit coupling, λ in PBEsol missed the value inferred from experiment by a factor of 1.4 on average.", "It's in PBEsol since the DFT code's linear response in r²SCAN doesn't take spin–orbit coupling."], "caution": "Some of these results are doubtful; see the notes after them.", "structure": {"cell": {"a": 6.32}, "sites": [["Ti", "4a", 0, 0, 0], ["W", "4b", 0.5, 0.5, 0.5], ["W", "8c", 0.25, 0.25, 0.25]], "relaxed_in": "r²SCAN", "starting_structure": "an ordered model of a disordered alloy, made by putting other elements into a structure from the Materials Project or the Crystallography Open Database and relaxing it with the learned potential PET-OMat"}, "values": {"resistivity_300K_microohm_cm": 7.5, "resistivity_rise_300K_percent_per_K": 0.38, "resistivity_77K_microohm_cm": 0.94, "resistivity_of_8nm_wire_along_best_of_three_axes_300K_microohm_cm": 16, "current_weighted_mean_free_path_300K_nm": 9.6, "drude_lifetime_300K_fs": 12, "electronic_thermal_conductivity_by_wiedemann_franz_300K_W_per_m_K": 98, "plasma_energy_eV": 7.3, "root_mean_square_fermi_speed_1e6_m_per_s": 0.62, "states_of_both_spins_at_fermi_level_per_eV_per_atom": 0.82, "electron_phonon_coupling_lambda": 0.34, "transport_electron_phonon_coupling": 0.36, "phonon_energy_below_which_half_of_the_transport_coupling_lies_meV": 20, "phonon_energy_below_which_half_of_the_resistivity_at_77K_lies_meV": 18}, "ground_state": {"method": "r²SCAN", "program": "dft", "energy_above_hull_meV_per_atom": 35, "magnetic_order": "none"}, "notes_on_the_results": {"notes": ["The values aren't for the structure given, but for the one to which it relaxes again in PBEsol without spin–orbit coupling, where its volume is 1.7% smaller.", "In μΩ cm, the resistivity is 1207 times the transport coupling, λ_tr, over the square of the plasma energy in eV, times 0.93 for how fully 300 K excites the phonons, and times 0.98 for the rest: the current favours the states that scatter least, and the bands change within kT of the Fermi level. The rise with temperature and the value at 77 K are by Ziman's formula, which at 77 K lay 10 to 80% above the full Boltzmann equation in our tests.", "The mean free path isn't scaled to the converged plasma energy, and its convergence with the mesh for the Fermi surface wasn't checked. With an eighth of the points on the mesh for the Fermi surface, the resistivity comes out within 1%, and the wire's differs by 3%. The full mesh's density of states is within 3% of the converged one. The phonons' own mesh wasn't refined. The phonons were calculated directly at none of the wavevectors that would double the primitive cell, so an instability there could be missed.", "The remaining notes are on the crystal's structure and ground state.", "Another structure of this formula, one built by analogy with a form of TiMo₃, in space group Immm, lies 12 meV per atom below the crystal."]}, "run_times": {"this_property": ["PBEsol single point (4 atoms, 5×5×5 k-mesh): 5 s on 4 vCPUs (Intel Xeon).", "PBEsol relaxation, 2 runs (4 atoms): 8 s (9×9×9 k-mesh, 5 steps) and 9 s (15×15×15 k-mesh, 4 steps) on 4 vCPUs.", "PBEsol+SOC DFPT electron–phonon coupling with its ground state, Boltzmann resistivity and Eliashberg equations (4 atoms, 9×9×9 k-mesh, 3×3×3 q-mesh, 22×22×22 fine k- and q-mesh): 23 min on 60 vCPUs (Intel Xeon).", "Together these used 23 vCPU-hours."]}}